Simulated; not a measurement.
{"property": "hyperfine couplings of a paramagnetic defect, as ESR and ENDOR would see them", "host": "monoclinic HfO₂", "formula": "HfO2", "defect": "C on a site of O", "symbol": "C_O", "charge": 1, "spin_S": "1/2", "lies_on": "site 2 of O's 2 kinds (3 Hf at a mean 2.08 Å in the crystal)", "method": "Every coupling is calculated by DFT, and not measured, in the plane-wave PAW program VASP 6.6.1 (a patched build), with the tensors as in Szász, Hornos, Marsman and Gali (Phys. Rev. B 88, 075202). Each is under its method's name: the screened hybrid HSE06; DD-PBE0, an unscreened hybrid with a share of 1/ε∞ = 0.22 of exact exchange (with ε∞ from r²SCAN in our DFT code); the meta-GGA r²SCAN; or the GGA PBEsol. With less exact exchange a trapped carrier tends to spread further. The cell has 144 sites, on r²SCAN's lattice from our DFT code, with the Γ point alone, a cutoff of 400 eV and the PAW files C, Hf_sv and O. The starting structure and the spin came from an earlier search over sites, shapes and spins, in r²SCAN and HSE06 in our DFT code. HSE06 relaxed it at that spin, aiming at forces under 0.05 eV/Å. Each method was then made self-consistent at that one structure and spin, from HSE06's orbitals. The contact term includes VASP's perturbative term for the core's polarisation at C and O, which VASP finds with a GGA's potential in every method. It leaves out the frozen core's polarisation at Hf. No quadrupole coupling is given for Hf, as the field gradient there depends too much on the PAW file or on spin–orbit coupling. The calculation is scalar-relativistic, with no spin–orbit coupling, and so has no g shift and no orbital term. It has no vibrations either. Nuclear spins, moments and abundances are from EasySpin's table, after Stone (IAEA INDC(NDS)-0658 and 0650).", "lab_check": "For nuclei other than transition-metal guests' own, the method passed its check against 73 measured couplings of 45 centres: HSE06's median error in a coupling's size was 7%, with 65 within 30%. DD-PBE0's was 7%, r²SCAN's 10% and PBEsol's 19%. HSE06's median error in 16 measured quadrupole couplings' sizes was 8%, and 58 of 71 centres had the point group of their source's model. Signs weren't checked, and many of the measured values were read from abstracts or from others' tables. Another 8 measured centres have no finished calculation.", "known_error": "In tests in HSE06 on a few centres, the largest coupling of the atom with the most spin changed by up to 7% in a cell twice as large (5 centres, in SiC, AlN, Si₃N₄ and HfO₂), by up to 3% with a higher cutoff and finer grids (9 centres), and by under 1% when relaxed further (10). In the first two of those tests, weaker couplings changed by up to 11% and 6%. All of those were at the Γ point. For five more centres in smaller cells of InGaZnO₄, In₂O₃ and ZnO, three of them at a mean-value point, the higher cutoff and finer grids changed none by over 4%. In narrower gaps the spin reaches further, and the errors are larger: for Se⁺ in Si, in PBEsol, 512 sites on a mesh changed the nearest Si's coupling by about 20%, and a weaker one by over a factor of two. Each PAW file was tested on a few small radicals or free ions, against all-electron X2C in PySCF in the same functional, with the coupling's operator by our own code. Each isotope below has VASP's error in a for the worst test with s-like spin, and for the worst with pure p or d spin, whose a comes from polarisation alone, where there was such a test. Those errors are percentages of the all-electron HSE06 value, and a positive one lies on the side away from zero. With p or d spin, much of r²SCAN's and PBEsol's difference from HSE06 in a is this error in the core's treatment, so b and the atoms' spins compare the functionals more fairly. The field gradients weren't tested in that way. Quadrupole couplings of B, Zn, Ga, Ge and In may be somewhat off. Searching 61 defects again, with three times the random moves, found a lower state at 7 of their 183 stable charges (4%).", "definitions": "Couplings are for H = S·A·I, with the state's whole spin S, and include the sign of the isotope's magnetic moment. The isotropic part a is the contact term. The axial part b is half of the dipolar principal value of largest size, so an axial tensor has a + 2b along its axis and a − b across it. At g = 2, 28.0 MHz splits a line by 1 mT. Vzz is the electric field gradient's principal value of largest size, and η is |Vxx − Vyy|/|Vzz|. In the methods other than HSE06, b and Vzz are from the principal values whose axes lie nearest to HSE06's. An atom's spin is the net spin, in electrons, of all the space that is nearer to it than to any other atom, so a vacancy's is shared among its neighbours. The parts by angular momentum are those within its PAW sphere, which misses much of a diffuse orbital and can take in some of a neighbour's. Places are in Å from the defect's middle. They and the axes are in the Cartesian frame of the primitive cell below. A small v is a vacancy.", "structure_in_HSE06": {"in_words": "One C lies 0.85 Å from a 3-fold site of O, with 1 O at 1.46 Å and 2 Hf at 2.14 to 2.20 Å.", "atoms_as_element_x_y_z_spin": ["C 0.00 0.00 0.00 0.72", "O -0.17 -0.55 1.35 0.07", "Hf -1.30 -1.69 -0.18 0.02", "Hf 1.84 1.09 -0.48 0.02", "O 2.50 -0.43 0.85 0.01", "O 0.52 -2.67 0.16 0.03", "O 0.66 2.68 0.12 0.03", "O -2.22 -0.53 -1.78 0.01", "O -2.72 -0.45 0.88 0.02", "Hf -0.76 0.66 -2.78 0.00"]}, "spin_on_all_atoms_by_element": {"HSE06": {"C": 0.72, "Hf": 0.07, "O": 0.21}, "DD-PBE0": {"C": 0.72, "Hf": 0.07, "O": 0.21}, "r²SCAN": {"C": 0.72, "Hf": 0.06, "O": 0.22}, "PBEsol": {"C": 0.66, "Hf": 0.09, "O": 0.24}}, "isotopes": {"¹³C": {"I": "1/2", "γ/2π_MHz/T": 10.708, "natural_abundance_percent": 1.07, "tests_on_radicals": {"with s-like spin": {"all_electron_a_in_HSE06_MHz": 288, "VASP's_error_percent": {"HSE06": 1, "r²SCAN": 9, "PBEsol": 5}}, "with pure p spin": {"all_electron_a_in_HSE06_MHz": 83.2, "VASP's_error_percent": {"HSE06": 5, "r²SCAN": 40, "PBEsol": 19}}, "VASP's_error_in_b_in_HSE06_percent": 3}}, "¹⁷O": {"I": "5/2", "γ/2π_MHz/T": -5.774, "Q_barn": -0.0256, "natural_abundance_percent": 0.038, "tests_on_radicals": {"with s-like spin": {"all_electron_a_in_HSE06_MHz": -275, "VASP's_error_percent": {"HSE06": 3, "r²SCAN": 15, "PBEsol": 6}}, "with pure p spin": {"all_electron_a_in_HSE06_MHz": -58.8, "VASP's_error_percent": {"HSE06": 5, "r²SCAN": 69, "PBEsol": 19}}, "VASP's_error_in_b_in_HSE06_percent": 2}}, "¹⁷⁷Hf": {"I": "7/2", "γ/2π_MHz/T": 1.728, "Q_barn": 3.37, "natural_abundance_percent": 18.6, "tests_on_radicals": {"with pure d spin": "none", "with s-like spin": {"all_electron_a_in_HSE06_MHz": 511, "VASP's_error_percent": {"HSE06": 10, "r²SCAN": 10, "PBEsol": 12}}, "VASP's_error_in_b_in_HSE06_percent": -7}}}, "about_the_shells": "No symmetry was imposed on the runs. The approximate point group has those of the crystal's operations that keep the nearby atoms within 0.07 Å (0.2 Å in a flexible network, if its bonds match), and the main spins and their couplings within 15%, in HSE06 or on a mesh if one was run. Spins and tensors are averaged over it, since the supercell and its k-point often have less symmetry than the defect. Where they split like nuclei by more than that, the group found is too low. A shell is the nuclei of one element that lie about as far from the defect's middle and whose principal values match within about 5% of the largest, by symmetry or by chance. Its values are their mean, and its place, neighbours and axis are those of one of them. Only the defect's own atoms, those with the most spin and the most strongly coupled are given, and none that lies nearly as close to the defect's image in the next cell. The values are for one frozen structure, whose spin can be gathered on fewer atoms than ESR finds. A real centre that hops or tunnels between like distortions shows their average, and one on another of the host's sites may differ.", "approximate_point_group": "C1", "shells": [{"nucleus": "¹³C", "count": 1, "role": "the defect's own and the one with the most spin in HSE06", "place_Å": "0.00 0.00 0.00", "neighbours": "1 O at 1.46 Å and 2 Hf at 2.14 to 2.20 Å", "spin_on_each_atom": {"HSE06": 0.723, "DD-PBE0": 0.719, "r²SCAN": 0.718, "PBEsol": 0.661}, "spin_in_its_sphere_in_HSE06": {"s": 0.025, "p": 0.349}, "isotropic_a_MHz": {"HSE06": 89.1, "DD-PBE0": 87.1, "r²SCAN": 160, "PBEsol": 68.4}, "core's_part_of_a_in_HSE06_MHz": -73.1, "axial_b_MHz": {"HSE06": 64.6, "DD-PBE0": 64.4, "r²SCAN": 66.5, "PBEsol": 58.5}, "principal_values_in_HSE06_MHz": [218, 27.7, 21.3], "axis_of_b_in_HSE06": "-0.64 0.75 0.17"}, {"nucleus": "¹⁷O", "count": 1, "place_Å": "-0.17 -0.55 1.35", "from_the_nearest_atom_with_the_most_spin_Å": 1.46, "neighbours": "1 C at 1.46 Å and 3 Hf at 2.20 to 2.22 Å", "spin_on_each_atom": {"HSE06": 0.069, "DD-PBE0": 0.069, "r²SCAN": 0.071, "PBEsol": 0.073}, "spin_in_its_sphere_in_HSE06": {"s": 0.001, "p": 0.041}, "isotropic_a_MHz": {"HSE06": -10.3, "DD-PBE0": -9.84, "r²SCAN": -21.2, "PBEsol": -5.18}, "core's_part_of_a_in_HSE06_MHz": 7.92, "axial_b_MHz": {"HSE06": -11.3, "DD-PBE0": -11.3, "r²SCAN": -10.7, "PBEsol": -11.6}, "principal_values_in_HSE06_MHz": [-32.8, 1.89, 0.12], "axis_of_b_in_HSE06": "-0.60 0.79 0.12", "quadrupole_coupling_eQVzz/h_MHz": {"HSE06": -7.4, "DD-PBE0": -7.38, "r²SCAN": -7.47, "PBEsol": -6.95}, "η_in_HSE06": 0.41}, {"nucleus": "¹⁷⁷Hf", "count": 1, "place_Å": "1.38 -1.99 1.99", "from_the_nearest_atom_with_the_most_spin_Å": 3.14, "neighbours": "7 O at 2.04 to 2.24 Å", "spin_on_each_atom": {"HSE06": 0.01, "DD-PBE0": 0.01, "r²SCAN": 0.011, "PBEsol": 0.012}, "spin_in_its_sphere_in_HSE06": {"s": 0.001, "p": 0.001, "d": 0.008}, "isotropic_a_MHz": {"HSE06": 25.8, "DD-PBE0": 26.2, "r²SCAN": 26.4, "PBEsol": 29.4}, "axial_b_MHz": {"HSE06": 1.73, "DD-PBE0": 1.76, "r²SCAN": 1.64, "PBEsol": 2.03}, "principal_values_in_HSE06_MHz": [29.3, 24.4, 23.9], "axis_of_b_in_HSE06": "-0.68 0.70 -0.24"}, {"nucleus": "¹⁷O", "count": 1, "place_Å": "0.66 2.68 0.12", "from_the_nearest_atom_with_the_most_spin_Å": 2.76, "neighbours": "3 Hf at 2.04 to 2.10 Å", "spin_on_each_atom": {"HSE06": 0.028, "DD-PBE0": 0.028, "r²SCAN": 0.029, "PBEsol": 0.033}, "spin_in_its_sphere_in_HSE06": {"s": 0.001, "p": 0.02}, "isotropic_a_MHz": {"HSE06": -11.3, "DD-PBE0": -11.1, "r²SCAN": -12.6, "PBEsol": -9.41}, "core's_part_of_a_in_HSE06_MHz": 3.4, "axial_b_MHz": {"HSE06": -4.4, "DD-PBE0": -4.44, "r²SCAN": -4.68, "PBEsol": -4.83}, "principal_values_in_HSE06_MHz": [-20.1, -6.96, -6.88], "axis_of_b_in_HSE06": "0.48 0.87 -0.11", "quadrupole_coupling_eQVzz/h_MHz": {"HSE06": -0.88, "DD-PBE0": -0.84, "r²SCAN": -0.73, "PBEsol": -0.66}, "η_in_HSE06": 0.9}, {"nucleus": "¹⁷⁷Hf", "count": 1, "place_Å": "1.84 1.09 -0.48", "from_the_nearest_atom_with_the_most_spin_Å": 2.2, "neighbours": "6 O at 2.07 to 2.25 Å and 1 C at 2.20 Å", "spin_on_each_atom": {"HSE06": 0.017, "DD-PBE0": 0.017, "r²SCAN": 0.015, "PBEsol": 0.023}, "spin_in_its_sphere_in_HSE06": {"d": 0.01}, "isotropic_a_MHz": {"HSE06": -16.6, "DD-PBE0": -16.1, "r²SCAN": -22.1, "PBEsol": -11.9}, "axial_b_MHz": {"HSE06": 1.64, "DD-PBE0": 1.67, "r²SCAN": 1.51, "PBEsol": 1.78}, "principal_values_in_HSE06_MHz": [-18.9, -17.6, -13.3], "axis_of_b_in_HSE06": "0.31 0.89 0.34"}, {"nucleus": "¹⁷O", "count": 1, "place_Å": "0.52 -2.67 0.16", "from_the_nearest_atom_with_the_most_spin_Å": 2.72, "neighbours": "3 Hf at 2.05 to 2.13 Å", "spin_on_each_atom": {"HSE06": 0.031, "DD-PBE0": 0.031, "r²SCAN": 0.032, "PBEsol": 0.035}, "spin_in_its_sphere_in_HSE06": {"s": 0.001, "p": 0.019}, "isotropic_a_MHz": {"HSE06": -8.25, "DD-PBE0": -8.09, "r²SCAN": -10.5, "PBEsol": -6.51}, "core's_part_of_a_in_HSE06_MHz": 3.14, "axial_b_MHz": {"HSE06": -4.09, "DD-PBE0": -4.13, "r²SCAN": -4.39, "PBEsol": -4.43}, "principal_values_in_HSE06_MHz": [-16.4, -4.33, -3.99], "axis_of_b_in_HSE06": "0.32 0.83 -0.46", "quadrupole_coupling_eQVzz/h_MHz": {"HSE06": -0.76, "DD-PBE0": -0.73, "r²SCAN": -0.59, "PBEsol": -0.54}, "η_in_HSE06": 0.95}, {"nucleus": "¹⁷⁷Hf", "count": 1, "place_Å": "-1.61 0.68 2.47", "from_the_nearest_atom_with_the_most_spin_Å": 3.03, "neighbours": "7 O at 2.05 to 2.24 Å", "spin_on_each_atom": {"HSE06": 0.008, "DD-PBE0": 0.009, "r²SCAN": 0.009, "PBEsol": 0.012}, "spin_in_its_sphere_in_HSE06": {"d": 0.007}, "isotropic_a_MHz": {"HSE06": 8.32, "DD-PBE0": 8.66, "r²SCAN": 8.17, "PBEsol": 11.9}, "axial_b_MHz": {"HSE06": 0.9, "DD-PBE0": 0.92, "r²SCAN": 0.89, "PBEsol": 1.02}, "principal_values_in_HSE06_MHz": [10.1, 7.57, 7.26], "axis_of_b_in_HSE06": "-0.32 0.95 0.01"}, {"nucleus": "¹⁷O", "count": 1, "place_Å": "2.50 -0.43 0.85", "from_the_nearest_atom_with_the_most_spin_Å": 2.68, "neighbours": "4 Hf at 2.12 to 2.24 Å", "spin_on_each_atom": {"HSE06": 0.014, "DD-PBE0": 0.014, "r²SCAN": 0.014, "PBEsol": 0.015}, "spin_in_its_sphere_in_HSE06": {"s": 0.001, "p": 0.008}, "isotropic_a_MHz": {"HSE06": -5.74, "DD-PBE0": -5.63, "r²SCAN": -6.67, "PBEsol": -4.51}, "core's_part_of_a_in_HSE06_MHz": 1.35, "axial_b_MHz": {"HSE06": -2.02, "DD-PBE0": -2.04, "r²SCAN": -2.22, "PBEsol": -2.11}, "principal_values_in_HSE06_MHz": [-9.78, -3.79, -3.64], "axis_of_b_in_HSE06": "0.87 0.18 0.46", "quadrupole_coupling_eQVzz/h_MHz": {"HSE06": -0.86, "DD-PBE0": -0.85, "r²SCAN": -0.83, "PBEsol": -0.78}, "η_in_HSE06": 0.46}], "agreement_between_methods": {"about": "Each is against HSE06. The overlap is 1 − Σ|s − s′|/Σ(|s| + |s′|) over all atoms, and is 1 where their spins are the same. The counts and the mean are over the shells above that have a principal value of 5 MHz or more in HSE06, and the mean is of the changes' sizes, in the principal value whose axis lies nearest to that of HSE06's largest. DD-PBE0 has nearly HSE06's share of exact exchange in this host, so their agreement is little test.", "DD-PBE0": {"overlap_of_the_atoms'_spins": 1.0, "shells_with_the_same_sign_of_a": "8 of 8", "same_strongest_shell": true, "mean_change_in_the_largest_principal_value_percent": 1}, "r²SCAN": {"overlap_of_the_atoms'_spins": 0.99, "shells_with_the_same_sign_of_a": "8 of 8", "same_strongest_shell": true, "mean_change_in_the_largest_principal_value_percent": 17}, "PBEsol": {"overlap_of_the_atoms'_spins": 0.94, "shells_with_the_same_sign_of_a": "8 of 8", "same_strongest_shell": true, "mean_change_in_the_largest_principal_value_percent": 16}}, "host_crystal": {"space_group": "P2_1/c", "primitive_cell_Å": ["5.1136 0.0000 -0.0068", "0.0000 5.1816 0.0000", "-0.8647 0.0000 5.2237"], "supercell_matrix": [[-1, 2, -1], [1, 2, 1], [2, -1, -1]], "nearest_image_Å": 12.4}, "run_times": ["a rough start in PBEsol or PBEsol+U, an HSE06 relaxation, and the couplings in HSE06 and then in the three other methods, in VASP (144 atoms): 6,070 s on 16 vCPUs (AMD EPYC)."]}